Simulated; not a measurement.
{"formula": "Sr6GeN2", "space_group": "C2/m", "property": "Bader charges", "method": {"name": "r²SCAN+rVV10, with Bader's analysis of the density", "program": "our DFT code", "known_error": "In our tests on over 100 crystals, our DFT code's and VASP's mean charges of an element differed by 0.01 e in the median, and by about 0.3 e at most, in perchlorates, where our DFT code's match a calculation with all the electrons."}, "notes": ["Sites are numbered by element in the order of the structure's list, and are given only where an element's atoms differ by 0.05 e or more.", "A Bader charge is not an oxidation state: in a salt it's usually smaller, and in an alloy it also counts how the atoms share the space.", "Our own script averages the atoms' charges, and gives any maximum of the density on a bond between two like atoms of a non-metal or metalloid to those atoms.", "The remaining notes are on the crystal's structure and ground state.", "r²SCAN+rVV10 can choose the wrong magnetic order, or give one to a crystal that really has none."], "values": {"mean_charges_e": {"Sr": 1.22, "Ge": -2.6, "N": -2.08}, "charges_of_unlike_sites_e": {"Sr1": 1.15, "Sr2": 1.31, "Sr3": 1.2}, "mean_basin_volumes_Å3": {"Sr": 25.5, "Ge": 61.4, "N": 24.7}, "electrons_outside_the_atoms_per_formula_unit": 0.57}, "structure": {"cell": {"a": 13.427, "b": 5.295, "c": 9.401, "beta": 123.09}, "sites": [["Sr", "4i", 0.0252, 0, 0.6875], ["Sr", "4i", 0.2861, 0, 0.4162], ["Sr", "4i", 0.3391, 0, 0.8957], ["Ge", "2a", 0, 0, 0], ["N", "4i", 0.1778, 0, 0.5818]], "relaxed_in": "r²SCAN+rVV10", "starting_structure": "a calculated one from the Alexandria database"}, "ground_state": {"method": "r²SCAN+rVV10", "program": "our DFT code", "energy_above_hull_meV_per_atom": 85, "magnetic_order": "antiferromagnetic"}, "notes_on_the_results": {"notes": ["The density has maxima away from the nuclei, whose 0.57 electrons per formula unit belong to no atom.", "The basins leave out 6% of the cell, where the density is under 0.001 electrons per bohr³ or belongs to no atom.", "The remaining notes are on the crystal's structure and ground state.", "Each spin is spread over several atoms or lies between them. The spin density's absolute value adds up to 1.49 μB per formula unit, and the moments within atomic spheres, without their signs, to 0.12. The state that counts as parallel spins has a net moment of 1.70 μB per formula unit.", "Another opposed order of its spins, which wasn't relaxed, may lie as low, and would have somewhat different moments and bands."]}, "run_times": {"this_property": ["Our DFT code, r²SCAN+rVV10 single point with Bader charges (18 atoms, 180 k-points, spin-polarised): 33 min on 4 vCPUs (Intel Xeon)."]}}